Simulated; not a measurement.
{"layers_of": "P", "formula": "P", "series": "Only the coverage changes.", "face": "θ-CuAl₂(001)", "about": "Part of a network of reactions for the thermal atomic layer deposition of CuAl2 on itself. The slab was cut from the crystal at rev-vdW-DF2's lattice (a = 6.044, c = 4.870 Å), and is 7.1 Å thick, with its lowest 55% of atoms held and Al outermost. In rev-vdW-DF2 it had the lowest surface energy of 29 endings of 9 low-index faces that aren't polar, each in its smallest cell, at chemical potentials midway between those of the film's equilibria with its two neighbouring solids. In rev-vdW-DF2's tests of this slab with Cl, CO and an adatom, a finer k-mesh than the energies' moved an energy of adsorption by up to 0.07 eV (5.8%), a wider cell (where the site was the same) by 0.02 eV (1.8%), and more held layers by 0.10 eV (8.0%), where the percentages are of those energies' mean size. The film is taken to be this form of the crystal, though it may grow in another, or be amorphous.", "method": "Plane-wave PAW DFT in our DFT code. rev-vdW-DF2 made the structures and vibrations, from starts that learned potentials proposed, and r²SCAN+rVV10, optB88-vdW and RPBE are single points on those structures. optB88-vdW is close kin to rev-vdW-DF2, so their agreement shows little. RPBE has no dispersion, so it binds large fragments too weakly, to the slab and to each other. A star marks what is adsorbed. Energies are electronic, with no zero-point energy unless they say so. PET-MAD ran with D3 dispersion. The slab is Al64Cu24, with its lowest 48 atoms held, in a cell of 1.46 nm² by 25 Å, with a dipole correction. Its k-mesh is 3×3 for structures and 3×3 for energies, which are extrapolated from a Gaussian smearing of 0.2 eV. Each energy had a search for lower electronic states. rev-vdW-DF2's also tested for a magnet, and the other methods have spin only where it found one. Each layer is the lowest that was found with every copy whole and touching the slab, and with no atom of the slab over about 1.8 Å from its site. It has to repeat with the cell, so an order that doesn't fit is missed. Copies may not come within bonding distance, of about 1.25 single bonds, except by metal, Si or B atoms, or as bare P. Nothing here tests a layer against breaking up, or against a compound of the film.", "known_errors": ["Against 9 binding energies of H, O and small molecules on Ru, Rh and Ir, derived from measurements, the mean absolute error was 0.33 eV (29% of the mean size) in rev-vdW-DF2, 0.49 (43%) in r²SCAN+rVV10, 0.33 (29%) in optB88-vdW and 0.29 (25%) in RPBE. In rev-vdW-DF2, all of them were too strong. RPBE's error is mostly that of NH₃ and two alkanes, which it binds too weakly or not at all. In rev-vdW-DF2, 7 differences between them of over 0.2 eV (0.61 on average) were 25% off, and 100% had the right sign. So rev-vdW-DF2 missed our pass mark (0.2 eV and 25%, with differences under 50% off and 85% right in sign). Trends between faces are barely tested. No measured case had a halogen, a precursor or a large ligand, or was on Mo or a compound.", "Against the 7 densest layers seen in vacuum on Ru and Rh, the mean absolute error was 0.10 of a layer (17% of the mean size) in rev-vdW-DF2, 0.14 (23%) in r²SCAN+rVV10, 0.10 (17%) in optB88-vdW and 0.08 (14%) in RPBE. Ours end where one more molecule binds by under 30 kT, partly at assumed temperatures, and Cl's and Br's were 56% and 31% too dense in rev-vdW-DF2, though slow sticking may limit the measured ones. Against 2 measured falls of binding with coverage on Ru, the mean absolute error was 0.18 eV (41% of the mean size) in rev-vdW-DF2, 0.15 (34%) in r²SCAN+rVV10, 0.18 (40%) in optB88-vdW and 0.07 (16%) in RPBE. So rev-vdW-DF2 met our pass mark (20% in the layers, and 0.2 eV and 50% in the falls). No measured case was of a large ligand, or on Mo or a compound.", "For 42 random fragments and faces, a search twice as long from another seed differed by 0.010 eV a copy on average over 216 counts (4% of their mean change with coverage), and 0.24 at worst, where no atom of the slab had moved by over 0.8 Å. Where one had, it was 0.037 eV a copy on average over 69 counts (11% of their mean change with coverage), and 0.23 at worst.", "In 54 random cases with no spin in the narrower cells, VASP's r²SCAN+rVV10 gave the changes in a copy's mean energy with coverage within 0.011 eV of this program's on average (2.4% of their mean size), and 0.05 eV at worst."], "search": "At each count the learned potential PET-MAD began 64 to 80 relaxations, of ordered and random arrangements and of changes to the lowest. Another learned potential also ranked the lowest, with short anneals. DFT relaxed up to 4 of each count, and a lower one may exist.", "reaction": "PH3(g) → P* + 1.5 H2(g)", "how_to_read": "A further copy's energy is the mean for those added since the row before. Structures have z from the clean slab's highest atom. Only the last listed copy vibrates, with everything else still, and it needn't be a typical one.", "clean_face_in_rev-vdW-DF2": {"sides_Å": [[12.09, 0.0], [0.0, 12.09]], "repeats_of_its_smallest_cell": 4, "work_function_eV": 4.06, "highest_atoms_Å": "Al 0.95 2.08 -2.29; Al 0.95 8.12 -2.29; Al 6.99 2.08 -2.29; Al 6.99 8.12 -2.29; Al 2.08 5.10 -2.29; Al 2.08 11.14 -2.29; Al 8.12 5.10 -2.29; Al 8.12 11.14 -2.29; Al 3.97 0.94 -2.29; Al 3.97 6.99 -2.29; Al 10.01 0.95 -2.29; Al 10.01 6.99 -2.29; Al 5.10 3.97 -2.29; Al 5.10 10.01 -2.29; Al 11.14 3.97 -2.29; Al 11.14 10.01 -2.29; Cu 3.02 3.02 -0.98; Cu 3.02 9.07 -0.98; Cu 9.07 3.02 -0.98; Cu 9.07 9.07 -0.98; Cu 0.00 0.00 -0.98; Cu 0.00 6.04 -0.98; Cu 6.05 0.00 -0.98; Cu 6.04 6.05 -0.98; Al 3.95 5.12 0.00; Al 3.95 11.16 0.00; Al 9.99 5.12 0.00; Al 9.99 11.16 0.00; Al 5.12 2.09 0.00; Al 5.12 8.14 0.00; Al 11.16 2.09 0.00; Al 11.16 8.14 0.00; Al 0.93 3.95 0.00; Al 0.92 9.99 0.00; Al 6.97 3.95 0.00; Al 6.97 9.99 0.00; Al 2.10 0.93 0.00; Al 2.10 6.97 0.00; Al 8.14 0.93 0.00; Al 8.14 6.97 0.00"}, "layers": [{"copies": 1, "per_nm²": 0.7, "each_further_copy_eV": {"rev-vdW-DF2": -1.46, "r²SCAN+rVV10": -1.51, "optB88-vdW": -1.52, "RPBE": -1.28, "range": "0.24 eV, 17% of their mean size (0.06 eV without RPBE)", "signs": "agree"}, "in_rev-vdW-DF2": {"copies_by_their_bonds": {"P to 3 Al": 1}, "bonds_to_the_slab_Å": {"P–Al": "2.34 to 2.42"}, "mean_bader_charge_e": -1.84, "work_function_eV": 4.34, "largest_move_of_a_slab_atom_Å": 0.56, "the_last_copy's_wavenumbers_cm-1": "205 241 310", "structure_Å": "P 3.44 0.42 1.80"}}, {"copies": 4, "per_nm²": 2.7, "each_further_copy_eV": {"rev-vdW-DF2": -1.46, "r²SCAN+rVV10": -1.49, "optB88-vdW": -1.53, "RPBE": -1.26, "range": "0.27 eV, 19% of their mean size (0.07 eV without RPBE)", "signs": "agree"}, "mean_of_all_copies_eV": {"rev-vdW-DF2": -1.46, "r²SCAN+rVV10": -1.5, "optB88-vdW": -1.52, "RPBE": -1.27}, "in_rev-vdW-DF2": {"copies_by_their_bonds": {"P to 3 Al": 4}, "bonds_to_the_slab_Å": {"P–Al": "2.35 to 2.42"}, "to_the_nearest_other_copy_Å": "6.04", "mean_bader_charge_e": -1.81, "work_function_eV": 5.05, "largest_move_of_a_slab_atom_Å": 0.59, "the_last_copy's_wavenumbers_cm-1": "215 246 306", "structure_Å": "P 6.44 2.63 1.80; P 0.39 8.67 1.80; P 0.39 2.63 1.80; P 6.44 8.67 1.80"}}, {"copies": 8, "per_nm²": 5.5, "mean_of_all_copies_eV": {"rev-vdW-DF2": -1.53, "r²SCAN+rVV10": -1.58, "optB88-vdW": -1.61, "RPBE": -1.26}, "in_rev-vdW-DF2": {"copies_by_their_bonds": {"P to 4 Al": 8}, "bonds_to_the_slab_Å": {"P–Al": "2.49 to 2.52"}, "to_the_nearest_other_copy_Å": "4.27", "mean_bader_charge_e": -1.89, "work_function_eV": 5.4, "largest_move_of_a_slab_atom_Å": 0.92, "the_last_copy's_wavenumbers_cm-1": "196 207 235", "structure_Å": "P 12.09 3.02 1.72; P 6.04 9.07 1.72; P 6.04 3.02 1.72; P 12.09 9.07 1.72; P 9.06 6.05 1.72; P 3.02 12.09 1.72; P 9.07 12.09 1.72; P 3.02 6.05 1.72"}}, {"copies": 9, "per_nm²": 6.2, "mean_of_all_copies_eV": {"rev-vdW-DF2": -1.4, "r²SCAN+rVV10": -1.44, "optB88-vdW": -1.47, "RPBE": -1.12}, "in_rev-vdW-DF2": {"copies_by_their_bonds": {"P to 4 Al": 7, "P to 2 Al": 2}, "bonds_to_the_slab_Å": {"P–Al": "2.37 to 2.54"}, "to_the_nearest_other_copy_Å": "2.17 to 4.28", "contacts_of_bonding_length_between_copies": {"P–P": 1}, "mean_bader_charge_e": -1.72, "work_function_eV": 5.41, "largest_move_of_a_slab_atom_Å": 1.19, "the_last_copy_is_bonded": "P to 2 Al", "the_last_copy's_wavenumbers_cm-1": "222 277 332", "structure_Å": "P 6.05 1.94 1.95; P 2.88 6.18 1.74; P 9.21 11.95 1.74; P 0.00 3.02 1.75; P 9.23 6.20 1.75; P 2.86 11.93 1.75; P 0.00 9.07 1.74; P 6.04 9.07 1.76; P 6.04 4.10 1.95"}}, {"copies": 10, "per_nm²": 6.8, "mean_of_all_copies_eV": {"rev-vdW-DF2": -1.29, "r²SCAN+rVV10": -1.31, "optB88-vdW": -1.35, "RPBE": -0.98}, "in_rev-vdW-DF2": {"copies_by_their_bonds": {"P to 4 Al": 6, "P to 2 Al": 4}, "bonds_to_the_slab_Å": {"P–Al": "2.37 to 2.48"}, "to_the_nearest_other_copy_Å": "2.17 to 4.06", "contacts_of_bonding_length_between_copies": {"P–P": 2}, "mean_bader_charge_e": -1.58, "work_function_eV": 5.38, "largest_move_of_a_slab_atom_Å": 1.17, "the_last_copy_is_bonded": "P to 2 Al", "the_last_copy's_wavenumbers_cm-1": "223 275 324", "structure_Å": "P 6.05 1.93 1.98; P 2.73 6.03 1.76; P 9.36 12.10 1.76; P 0.00 3.02 1.76; P 9.36 6.06 1.76; P 6.04 10.15 1.98; P 2.73 12.07 1.76; P 0.00 9.07 1.76; P 6.05 7.98 1.98; P 6.04 4.10 1.98"}}, {"copies": 12, "per_nm²": 8.2, "mean_of_all_copies_eV": {"rev-vdW-DF2": -1.05, "r²SCAN+rVV10": -1.07, "optB88-vdW": -1.08, "RPBE": -0.72}, "in_rev-vdW-DF2": {"copies_by_their_bonds": {"P to 4 Al": 5, "P to 3 Al": 2, "P to 1 Al": 2, "P to 4 Al and 1 Cu": 2, "P to 2 Al": 1}, "bonds_to_the_slab_Å": {"P–Al": "2.33 to 2.88", "P–Cu": "2.32 to 2.35"}, "to_the_nearest_other_copy_Å": "2.19 to 3.77", "contacts_of_bonding_length_between_copies": {"P–P": 3}, "mean_bader_charge_e": -1.48, "work_function_eV": 5.33, "largest_move_of_a_slab_atom_Å": 1.43, "the_last_copy_is_bonded": "P to 3 Al", "the_last_copy's_wavenumbers_cm-1": "183 283 326", "structure_Å": "P 3.15 0.07 1.80; P 8.33 -0.16 1.84; P 10.25 6.49 2.50; P 3.25 5.97 1.75; P 0.62 3.21 1.82; P 5.72 9.10 1.78; P 8.09 6.35 2.23; P 5.89 3.01 1.80; P 9.38 3.21 1.26; P 10.60 8.65 2.23; P -0.41 11.99 1.26; P 0.72 8.77 1.84"}}, {"copies": 16, "per_nm²": 10.9, "mean_of_all_copies_eV": {"rev-vdW-DF2": -0.66, "r²SCAN+rVV10": -0.64, "optB88-vdW": -0.66, "RPBE": -0.31}, "in_rev-vdW-DF2": {"copies_by_their_bonds": {"P to 3 Al": 5, "P to 2 Al": 3, "P to 1 Al": 3, "P to 4 Al": 2, "P to 3 Al and 1 Cu": 2, "P to 4 Al and 1 Cu": 1}, "bonds_to_the_slab_Å": {"P–Al": "2.33 to 2.98", "P–Cu": "2.33 to 2.48"}, "to_the_nearest_other_copy_Å": "2.18 to 3.48", "contacts_of_bonding_length_between_copies": {"P–P": 9}, "mean_bader_charge_e": -1.08, "work_function_eV": 5.18, "largest_move_of_a_slab_atom_Å": 1.18, "the_last_copy_is_bonded": "P to 3 Al and 1 Cu", "the_last_copy's_wavenumbers_cm-1": "227 229 329", "structure_Å": "P 11.57 2.81 2.00; P 6.16 9.18 1.79; P 6.50 2.81 2.04; P -0.17 9.56 1.76; P 7.29 6.06 2.59; P 3.12 -0.48 1.84; P 8.91 12.00 1.80; P 3.68 6.35 1.97; P 0.42 5.88 2.87; P 10.71 6.33 1.65; P 1.84 7.60 2.48; P 9.02 7.42 2.60; P 8.28 4.12 2.47; P 2.93 3.13 1.20; P 5.14 0.38 1.29; P 12.27 0.78 1.41"}}, {"copies": 20, "per_nm²": 13.7, "mean_of_all_copies_eV": {"rev-vdW-DF2": -0.44, "r²SCAN+rVV10": -0.38, "optB88-vdW": -0.44, "RPBE": -0.09}, "in_rev-vdW-DF2": {"copies_by_their_bonds": {"P to 1 Al": 7, "P to 2 Al": 6, "P to 2 Al and 1 Cu": 3, "P to 3 Al and 1 Cu": 1, "no bond to the slab": 1, "P to 4 Al and 1 Cu": 1, "P to 3 Al": 1}, "bonds_to_the_slab_Å": {"P–Al": "2.31 to 2.85", "P–Cu": "2.28 to 2.59"}, "to_the_nearest_other_copy_Å": "2.18 to 3.19", "contacts_of_bonding_length_between_copies": {"P–P": 18}, "mean_bader_charge_e": -0.71, "work_function_eV": 5.17, "largest_move_of_a_slab_atom_Å": 1.75, "the_last_copy_is_bonded": "P to 3 Al", "the_last_copy's_wavenumbers_cm-1": "281 331 376", "structure_Å": "P 10.90 0.17 2.42; P 8.79 11.62 1.89; P 5.06 5.07 2.53; P 6.10 6.45 1.17; P 8.20 6.44 1.90; P 3.08 2.48 3.15; P 0.10 2.89 2.28; P 11.25 5.39 1.02; P 8.63 9.49 1.24; P 3.26 10.70 3.25; P -0.21 10.70 1.17; P 1.40 1.10 2.66; P 1.86 4.27 2.61; P 4.54 8.89 3.24; P 11.41 8.78 2.29; P 1.33 7.85 2.36; P 2.49 8.74 4.08; P 5.70 -0.08 1.24; P 8.06 2.61 2.69; P 6.19 3.31 1.82"}}, {"copies": 21, "per_nm²": 14.4, "mean_of_all_copies_eV": {"rev-vdW-DF2": -0.4, "r²SCAN+rVV10": -0.33, "optB88-vdW": -0.39, "RPBE": -0.03}, "in_rev-vdW-DF2": {"copies_by_their_bonds": {"P to 1 Al": 8, "P to 2 Al": 7, "P to 3 Al and 1 Cu": 3, "P to 2 Al and 1 Cu": 1, "P to 3 Al": 1, "P to 4 Al and 1 Cu": 1}, "bonds_to_the_slab_Å": {"P–Al": "2.28 to 2.98", "P–Cu": "2.28 to 2.43"}, "to_the_nearest_other_copy_Å": "2.18 to 3.09", "contacts_of_bonding_length_between_copies": {"P–P": 18}, "work_function_eV": 5.08, "largest_move_of_a_slab_atom_Å": 1.63, "the_last_copy_is_bonded": "P to 2 Al", "the_last_copy's_wavenumbers_cm-1": "253 292 312", "structure_Å": "P 11.00 -0.15 2.76; P 8.84 11.57 1.93; P 5.06 4.82 2.44; P 6.12 6.26 1.19; P 8.19 6.43 1.95; P 3.28 2.17 3.13; P 0.26 2.82 2.53; P 3.43 10.78 2.83; P 11.58 5.44 1.09; P 8.58 9.44 1.29; P 5.32 9.60 2.77; P -0.26 10.26 1.61; P 1.49 0.93 2.71; P 2.12 4.02 2.70; P 4.26 7.74 3.44; P 11.25 8.36 2.56; P 1.27 7.58 2.52; P 2.44 8.92 3.86; P 5.82 -0.03 1.14; P 9.18 2.45 1.22; P 6.35 3.11 1.94"}}], "denser_layers": "With 24 copies DFT's relaxations left no such layer: one of the slab's atoms left its site (1 start). So the last row is where the search ended, and a real layer may saturate before or after it.", "unevenness": "In rev-vdW-DF2 these counts lie above patches of a thinner and a denser layer: 4 (0.30 eV a cell). Either the copies gather into islands, or the denser layer rebuilds the face, or the cell or the search missed a lower arrangement.", "lower_structures": ["In rev-vdW-DF2, with 21 in the cell, a start in which one of the slab's atoms left its site ended 0.22 eV a cell lower, so that layer is at best metastable."], "whether_the_methods_agree_on_further_copies": {"margin_eV": 0.05, "on_each_member's_sign": {"agree": 2, "disagree": 0}, "on_each_pair's_order": {"agree": 0, "disagree": 0, "too_close_to_tell": 1}}, "doubts": ["Some of these results are doubtful; see the notes after them."], "notes_on_the_results": {"doubts": ["With 8, 9, 10, 12, 16, 20, 21 in the cell, atoms of the slab move by up to 1.8 Å, which the listed structures don't show. So those energies include a lifting of atoms or a rebuilding of the face, which wasn't searched for itself. They can lie several eV a cell above the lowest, so no further copy's energy is listed between such a row and the next."]}, "run_times": ["a search for a fragment's layers with the learned potential PET-MAD (116 atoms): 5,663 s on 16 vCPUs (AMD EPYC).", "anneals by molecular dynamics, and relaxations with a learned potential, and not DFT, 10 runs (89 to 112 atoms): 89 to 131 s each on one shared H100.", "relaxations with a learned potential, and not DFT, 10 runs (89 to 112 atoms): 1 to 2 s each on one shared H100.", "rev-vdW-DF2 relaxation of a slab in our DFT code, 35 runs (88 to 112 atoms): 45 to 529 s each on 16 vCPUs (AMD EPYC).", "rev-vdW-DF2 single point on a slab in our DFT code, with a search for lower electronic states, 11 runs (88 to 109 atoms): 29 to 626 s each on 16 vCPUs (AMD EPYC, Intel Xeon).", "r²SCAN+rVV10 single point on a slab in our DFT code, with a search for lower electronic states, 10 runs (88 to 109 atoms): 112 to 274 s each on 16 vCPUs (AMD EPYC, Intel Xeon).", "optB88-vdW single point on a slab in our DFT code, with a search for lower electronic states, 10 runs (88 to 109 atoms): 32 to 73 s each on 16 vCPUs (AMD EPYC).", "RPBE single point on a slab in our DFT code, with a search for lower electronic states, 10 runs (88 to 109 atoms): 34 to 81 s each on 16 vCPUs (AMD EPYC, Intel Xeon).", "rev-vdW-DF2 force constants of an adsorbate by finite differences in our DFT code, 9 runs (89 to 109 atoms): 164 to 243 s each on 16 vCPUs (AMD EPYC, Intel Xeon)."]}